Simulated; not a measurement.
{"reaction": "[Rh(H₂O)₆]³⁺ + NO₃⁻ ⇌ [Rh(NO₃)(H₂O)₅]²⁺ + H₂O", "what": "Binding of NO₃⁻, to give Rh(III) with 1 × nitrate, at a net charge of +2", "ligand": {"name": "nitrate", "as_a_neutral_molecule": "HNO₃", "SMILES_without_its_movable_protons,_and_with_its_donors_numbered": "[O-:1][N+]([O-:2])=[O:3]"}, "about": "An equilibrium in water at 25 °C and infinite dilution, of the sort that decides what wet etches, cleans and polishes dissolve and keep in solution. A complex here has one central atom, and is given in its lowest form found, with whatever number of bound waters that has. Ions and ligands are crossed to fill series, so many of these species would really precipitate, polymerise or react further, or form too slowly to be seen, and none of that is considered.", "series": ["Binding of NO₃⁻, to give M(III) with 1 × nitrate, at a net charge of +2", "Binding of L, with a charge of −1, to give Rh(III) with 1 × L, at a net charge of +2", "Binding of NO₃⁻, to give Rh(III) with n × nitrate, at a net charge of +3 − n"], "method": {"solvent": "There are two models of the water, both inside a continuum. The fuller one gives each solute 12 explicit outer waters, beyond any that are bound to its centre. The other has no outer waters. The continuum has no hydrogen bonds, and hydrates small or highly charged ions too weakly, so without outer waters a reaction that neutralises charge is often too favourable by many powers of ten.", "structures": "The learned potential OrbMol-v2, with a cheap continuum and corrections from DFT, searched the number of bound waters, the donors, the protons' places, the shape and the conformation. The lowest forms were then relaxed in B3LYP-D4 by PySCF, in C-PCM water with SMD's radii, with def2-SVP on H to F, def2-TZVP on heavier atoms (less the main groups' f functions), and diffuse functions on N, chalcogens and halogens. They were ranked by their free energy in ωB97M-V, the main method, less 8 kJ/mol for each bound water, which is our estimate of its gain from outer waters. The lowest was given outer waters, as were any close second and any likely form with one or two more bound waters, which may last only among outer ones. The lowest of those was then taken, by that method and the potential's vibrations, or by DFT's own where those were in doubt. It's used in every method. The model with no outer waters uses the form from which that cluster was begun, which needn't be its own lowest. Except under its clusters, a species is described below as it is with no outer waters.", "outer_waters": "The learned potential searched about 250 arrangements of the outer waters on that form, and B3LYP-D4 relaxed the whole of the likeliest cluster in which the solute keeps its protons and ligands. Its vibrations are from one-sided differences of DFT's forces, less the potential's estimate of their anharmonic error. A solute X has the chemical potential of X(H₂O)₁₂, less that of (H₂O)₁₂ at a twelfth of the liquid's concentration. One minimum so stands for the liquid's many arrangements. Bound waters may come off as it relaxes, which leaves more than 12 outer ones, and those further ones are subtracted at water's own chemical potential. The solute's conformation isn't searched again among the waters, so it may keep an inner hydrogen bond that they would really open. A free ligand, or an ion with only water's ligands, usually has the mean of two or three independent searches. Any CCSD(T) value with outer waters is ωB97M-V's, plus what CCSD(T) changes in the reaction without them, in which each proton is for this counted as H₃O⁺ less H₂O. There is none if a species has another form among the waters.", "free_energies": "All methods share the terms for nuclear motion: a rigid rotor with B3LYP-D4's unscaled harmonic vibrations, from differences of its forces, with Grimme's free-rotor entropy for modes under about 100 cm⁻¹. Small imaginary wavenumbers, which waters' nearly free turns often give, count as real. The terms include the spin's multiplicity and the symmetry number, which for a complex and its clusters is that of its donors on the nearest ideal polyhedron, halved if it's chiral and its ligand isn't. A linear complex has the whole molecule's, if that is larger. Other forms, conformers and orbital degeneracy aren't counted. Solutes are at 1 mol/L, and water is the pure liquid.", "energies": "Final energies are single points by PySCF, in the def2-TZVPD basis with density fitting, in SMD's continuum of water at 25 °C, with SMD18's radii for Br and I and at least 2 Å for each metal. Elements past Kr have def2's scalar-relativistic core potentials, and there is no other relativity, no spin–orbit coupling and no counterpoise correction. The second continuum is C-PCM, with 1.2 times the van der Waals radii (1.32 Å for H, and at least 2.4 Å for metals) and no surface tensions. The values in a vacuum are on the same structures. There most ions with two or more negative charges don't bind their last electrons, which only the basis holds in. CCSD(T) is a composite estimate of its basis limit in a vacuum, with ωB97M-V's solvation energy added: Hartree–Fock in quadruple zeta, MP2's correlation extrapolated from triple and quadruple zeta (both by PySCF), and Psi4's DLPNO-CCSD(T) less its local MP2 in triple zeta, with its normal cut-offs, but for a tight one on pairs and looser ones on triples. The bases are jun-cc-pV(n+d)Z for H, B to F and Al to Cl, cc-pwCVnZ for the d block, and aug-cc-pwCVnZ less its highest diffuse shell for the heavier p block, with core potentials from Cu on. The d block's outer cores and the heavier p block's d shells are correlated, and other cores are frozen. On 14 small reactions of ours, the local approximation was 0.014 eV (0.6% of their mean size) from canonical CCSD(T) on average, and at most 0.04 eV (3%), and bound every complex a little too weakly.", "water": "With outer waters, a water molecule's chemical potential is the step from (H₂O)₁₂ to (H₂O)₁₃, by the means of about 16 searches of each. Without them, it's that of one molecule in the continuum, at 55.34 mol/L.", "properties": "Charges, spins and Wiberg's bond orders are of ωB97M-V's orbitals in SMD, in intrinsic atomic orbitals that are built on the free atoms' Hartree–Fock orbitals. The frontier levels are that calculation's too, where the lowest empty one is often a diffuse state, and the dipole is about the centre of mass.", "tests": "Of 464 species that were searched again with twice the starts, 13 came out over 14 kJ/mol lower with outer waters, which is 2.5 powers of ten in a constant, and 13 as much higher. The largest fall was 25 kJ/mol. Of 925 searches of outer waters on ions that had several, 1 ended over 25 kJ/mol above their middle one, or the lower of two. Such a stray is left out, but wouldn't be noticed in a complex with a ligand, which nearly always has only one. In 189 reactions with no outer waters, ωB97M-V/def2-QZVPPD was 2.9 kJ/mol from the main method on average (4.2% of their free energies' mean size). In 189 reactions with no outer waters, ωB97M-V by Psi4 was 0.9 kJ/mol from the main method on average (1.3% of their free energies' mean size).", "runs": "The runs below include those on rival forms, whose warnings needn't apply to the forms that are used."}, "results": [{"model": "with 12 outer waters", "equation": "[Rh(H₂O)₆]³⁺ + NO₃⁻ ⇌ [Rh(NO₃)(H₂O)₅]²⁺ + H₂O", "known_error": "Against 553 binding constants that were measured, or follow from measured constants, ωB97M-V's values with 12 outer waters were 2.5 powers of ten off on average (50% of their mean size), with a mean error of +1.8. The other methods' average misses were: PBE0-D3(BJ) 3.3, r²SCAN-D4 2.9, CCSD(T) 2.5 (on 131). Between like-charged cases that differ only in the ion or the ligand, the 2741 changes were off by 67% of their measured mean size, and 92% of the 1754 of a power of ten or more had the right sign. Within one oxidation state, the 2708 changes were off by 67% of their measured mean size, and 92% of the 1736 of a power of ten or more had the right sign. The check of ωB97M-V, whose marks were 2 powers of ten, 50% and 85%, was missed. For the 270 with a ligand that we class, like this one, as binding by one donor, the mean error was +0.3, with a standard deviation of 1.9. For the 51 with this case's charges, the mean error was +0.3, with a standard deviation of 2.1. For the 27 with this ligand, the mean error was +0.6, with a standard deviation of 1.5. Too few have this ion to give an error for those.", "scatter": "Independent searches of one solute's outer waters scatter by about 6 kJ/mol, which here is a standard deviation of about 1.3 in the value.", "log₁₀ K of binding": {"ωB97M-V": 0.7, "PBE0-D3(BJ)": 1.9, "r²SCAN-D4": 2.8, "CCSD(T)": 3.2}, "agreement": "The 4 methods agree in sign, and span 2.5. They share the structures and the model of the water, whose errors aren't in that spread."}, {"model": "with no outer waters", "equation": "[Rh(H₂O)₆]³⁺ + NO₃⁻ ⇌ [Rh(NO₃)(H₂O)₅]²⁺ + H₂O", "known_error": "Against 553 binding constants that were measured, or follow from measured constants, ωB97M-V's values with no outer waters were 9.3 powers of ten off on average (185% of their mean size), with a mean error of +9.3. The other methods' average misses were: PBE0-D3(BJ) 10.0, r²SCAN-D4 10.1, LC-ωPBE-D3(BJ) 10.4, CCSD(T) 9.1 (on 188). Between like-charged cases that differ only in the ion or the ligand, the 2741 changes were off by 121% of their measured mean size, and 93% of the 1754 of a power of ten or more had the right sign. Within one oxidation state, the 2708 changes were off by 120% of their measured mean size, and 93% of the 1736 of a power of ten or more had the right sign. The check of ωB97M-V, whose marks were 2 powers of ten, 50% and 85%, was missed. For the 270 with a ligand that we class, like this one, as binding by one donor, the mean error was +6.9, with a standard deviation of 5.1. For the 51 with this case's charges, the mean error was +10.5, with a standard deviation of 5.4. For the 27 with this ligand, the mean error was +2.0, with a standard deviation of 1.7. Too few have this ion to give an error for those.", "log₁₀ K of binding": {"ωB97M-V": 6.4, "PBE0-D3(BJ)": 6.8, "r²SCAN-D4": 8.8, "LC-ωPBE-D3(BJ)": 5.8, "CCSD(T)": 9.0}, "agreement": "The 5 methods agree in sign, and span 3.2, or 50% of ωB97M-V's value. They share the structures and the model of the water, whose errors aren't in that spread.", "in_another_continuum": {"ωB97M-V in C-PCM": 12.2}}], "free_energy's_parts_kJ_per_mol": {"ωB97M-V energy in a vacuum": -1241.7, "ωB97M-V SMD solvation": 1202.2, "B3LYP-D4 nuclear motion, with spin and symmetry": 2.9, "total with no outer waters": -36.6, "ωB97M-V change to the model with outer waters": 32.7, "total with 12 outer waters": -3.9}, "species": [{"species": "[Rh(H₂O)₆]³⁺", "spin": "singlet", "spins_tried": ["singlet"], "coordination_number": 6, "shape": "octahedral", "bonds_to_the_centre": [{"donor": "H₂O", "B3LYP-D4_lengths_Å": [2.039, 2.039, 2.04, 2.04, 2.041, 2.042], "ωB97M-V_bond_orders": [0.37, 0.37, 0.37, 0.37, 0.37, 0.37]}], "ωB97M-V_charges_e": {"Rh": 1.47, "H₂O, on average": 0.26}, "most_positive_proton": {"on": "O", "ωB97M-V_charge_e": 0.458, "B3LYP-D4_bond_length_Å": 0.976}, "ωB97M-V_levels_eV": {"highest filled": -11.937, "lowest empty": -0.807}, "ωB97M-V_dipole_D": 5.54, "ωB97M-V_SMD_solvation_energy_kJ_per_mol": -2022.3, "CCSD_T1_diagnostic": 0.0169, "B3LYP-D4_zero_point_energy_kJ_per_mol": 412.5, "symmetry_number": 24, "searched": {"relaxations by the learned potential": 264, "constitutions ranked by DFT": 4, "forms that DFT began to relax": 5}, "its_clusters_with_outer_waters": [{"hydrogen_bonds_given_to_the_outer_waters": 12, "hydrogen_bonds_taken_from_them": 3, "ωB97M-V_charge_on_them_e": 1.0, "B3LYP-D4_bonds_to_the_centre_Å": {"H₂O": [2.039, 2.041, 2.051, 2.056, 2.058, 2.059]}, "ωB97M-V_chemical_potential_less_that_with_no_outer_waters_kJ_per_mol": -100.4}, {"hydrogen_bonds_given_to_the_outer_waters": 12, "hydrogen_bonds_taken_from_them": 4, "ωB97M-V_charge_on_them_e": 0.99, "B3LYP-D4_bonds_to_the_centre_Å": {"H₂O": [2.039, 2.042, 2.045, 2.051, 2.061, 2.067]}, "ωB97M-V_chemical_potential_less_that_with_no_outer_waters_kJ_per_mol": -102.0}, {"hydrogen_bonds_given_to_the_outer_waters": 12, "hydrogen_bonds_taken_from_them": 3, "ωB97M-V_charge_on_them_e": 1.0, "B3LYP-D4_bonds_to_the_centre_Å": {"H₂O": [2.043, 2.046, 2.048, 2.051, 2.059, 2.06]}, "ωB97M-V_chemical_potential_less_that_with_no_outer_waters_kJ_per_mol": -105.0}]}, {"species": "NO₃⁻", "spin": "singlet", "ωB97M-V_most_negative_donor's_charge_e": -0.6, "ωB97M-V_levels_eV": {"highest filled": -9.76, "lowest empty": 1.329}, "ωB97M-V_dipole_D": 0.0, "ωB97M-V_SMD_solvation_energy_kJ_per_mol": -255.6, "CCSD_T1_diagnostic": 0.0188, "B3LYP-D4_zero_point_energy_kJ_per_mol": 36.6, "symmetry_number": 6, "searched": {"relaxations by the learned potential": 132, "constitutions ranked by DFT": 1, "forms that DFT began to relax": 1}, "its_clusters_with_outer_waters": [{"hydrogen_bonds_given_to_the_outer_waters": 0, "hydrogen_bonds_taken_from_them": 5, "ωB97M-V_charge_on_them_e": -0.22, "ωB97M-V_chemical_potential_less_that_with_no_outer_waters_kJ_per_mol": 8.0}, {"hydrogen_bonds_given_to_the_outer_waters": 0, "hydrogen_bonds_taken_from_them": 5, "ωB97M-V_charge_on_them_e": -0.22, "ωB97M-V_chemical_potential_less_that_with_no_outer_waters_kJ_per_mol": 6.3}, {"hydrogen_bonds_given_to_the_outer_waters": 0, "hydrogen_bonds_taken_from_them": 6, "ωB97M-V_charge_on_them_e": -0.24, "ωB97M-V_chemical_potential_less_that_with_no_outer_waters_kJ_per_mol": 8.5}]}, {"species": "[Rh(NO₃)(H₂O)₅]²⁺", "spin": "singlet", "spins_tried": ["singlet"], "coordination_number": 6, "shape": "octahedral", "opposite_each_other": ["H₂O and H₂O", "H₂O and H₂O", "H₂O and O of NO₃"], "bonds_to_the_centre": [{"donor": "O of NO₃", "B3LYP-D4_lengths_Å": [2.016], "ωB97M-V_bond_orders": [0.43]}, {"donor": "H₂O", "B3LYP-D4_lengths_Å": [2.037, 2.043, 2.043, 2.052, 2.056], "ωB97M-V_bond_orders": [0.38, 0.37, 0.37, 0.35, 0.34]}], "ωB97M-V_charges_e": {"Rh": 1.43, "NO₃": -0.63, "H₂O, on average": 0.24}, "most_positive_proton": {"on": "O", "ωB97M-V_charge_e": 0.456, "B3LYP-D4_bond_length_Å": 0.976}, "ωB97M-V_levels_eV": {"highest filled": -11.25, "lowest empty": -0.684}, "ωB97M-V_dipole_D": 17.88, "ωB97M-V_SMD_solvation_energy_kJ_per_mol": -1044.9, "CCSD_T1_diagnostic": 0.0204, "B3LYP-D4_zero_point_energy_kJ_per_mol": 384.1, "symmetry_number": 4, "searched": {"relaxations by the learned potential": 176, "constitutions ranked by DFT": 8, "forms that DFT began to relax": 7}, "B3LYP-D4_harmonic_wavenumbers_cm⁻¹": "63i 45i 46 53 67 78 137 168 178 181 186 202 221 233 241 258 319 350 447 455 469 474 481 641 664 674 694 742 748 790 808 825 830 846 877 892 1038 1310 1524 1595 1595 1596 1598 1609 3494 3679 3683 3686 3690 3722 3748 3755 3757 3759", "B3LYP-D4_atoms_Å": "Rh 0.000 0.000 0.000; O 0.498 1.325 -1.436; N -0.074 1.399 -2.612; O -1.092 0.744 -2.843; O 0.455 2.143 -3.419; O -1.981 -0.092 -0.464; O -0.293 -1.295 1.570; O 0.438 -1.549 -1.258; O -0.387 1.553 1.270; O 1.987 0.054 0.509; H -2.366 -0.977 -0.318; H -2.045 0.098 -1.430; H -0.986 -1.004 2.191; H -0.548 -2.192 1.283; H -0.353 -2.024 -1.574; H 1.016 -2.222 -0.852; H 0.014 2.393 0.975; H -1.342 1.733 1.362; H 2.123 0.119 1.472; H 2.465 0.809 0.118", "its_clusters_with_outer_waters": [{"hydrogen_bonds_given_to_the_outer_waters": 9, "hydrogen_bonds_taken_from_them": 3, "ωB97M-V_charge_on_them_e": 0.76, "B3LYP-D4_bonds_to_the_centre_Å": {"O of NO₃": [2.043], "H₂O": [2.029, 2.043, 2.047, 2.049, 2.056]}, "ωB97M-V_chemical_potential_less_that_with_no_outer_waters_kJ_per_mol": -71.1}], "the_first_cluster's_B3LYP-D4_atoms_Å": "Rh 0.000 0.000 0.000; O 0.705 0.673 -1.795; N 0.014 1.192 -2.762; O -1.219 1.265 -2.684; O 0.645 1.593 -3.732; O -1.984 -0.030 -0.501; O -0.445 -0.728 1.856; O 0.322 -1.885 -0.677; O -0.221 1.951 0.611; O 1.975 0.016 0.546; H -2.448 -0.921 -0.607; H -2.027 0.432 -1.370; H -0.414 -0.007 2.534; H -1.318 -1.240 1.930; H -0.090 -2.010 -1.590; H -0.050 -2.614 -0.100; H -1.066 2.416 0.297; H -0.236 1.986 1.604; H 2.148 -0.826 1.058; H 2.206 0.750 1.188; O -0.723 -3.900 0.706; H -0.112 -4.431 1.239; H -1.353 -3.474 1.335; O -4.144 -2.433 4.142; H -3.927 -3.178 4.725; H -4.100 -1.653 4.717; O -2.509 -2.273 1.967; H -3.103 -2.326 2.756; H -3.073 -2.217 1.164; O -3.454 -2.168 -0.604; H -3.112 -2.982 -1.052; H -4.326 -1.980 -0.983; O 2.594 1.951 2.282; H 3.496 1.945 2.637; H 2.533 2.728 1.670; O -2.130 -4.292 -1.626; H -1.590 -4.394 -0.809; H -2.502 -5.164 -1.827; O -0.786 -2.323 -3.013; H -1.347 -3.074 -2.711; H -1.407 -1.611 -3.232; O 1.987 3.679 0.282; H 1.712 4.589 0.470; H 1.154 3.164 0.237; O 0.070 1.531 3.230; H -0.270 2.010 4.000; H 1.038 1.711 3.173; O 2.020 -2.195 2.039; H 2.529 -2.127 2.862; H 1.105 -1.955 2.282; O -3.728 1.240 1.327; H -3.113 0.687 0.802; H -3.382 1.205 2.231; O -2.402 3.200 -0.075; H -2.414 4.098 0.293; H -3.033 2.678 0.477"}], "run_times": ["a search by a learned potential (OrbMol-v2, with a cheap continuum), with single points by B3LYP-D4 in C-PCM water in PySCF, 3 runs (3 to 19 atoms): 18 to 146 s each on 8 vCPUs (AMD EPYC).", "relaxation of the likeliest forms by B3LYP-D4 in C-PCM water, in PySCF, 2 runs (19 to 20 atoms): 352 to 669 s each on 8 vCPUs (AMD EPYC).", "a search by a learned potential (OrbMol-v2, with a cheap continuum), with single points and forces by B3LYP-D4 in C-PCM water in PySCF, 2 runs (19 to 20 atoms): 122 to 393 s each on 8 vCPUs (AMD EPYC).", "relaxation of the likeliest forms by B3LYP-D4 in C-PCM water, in PySCF, 2 runs (3 to 4 atoms): 17 to 21 s each on 4 vCPUs (AMD EPYC).", "vibrations by B3LYP-D4 in C-PCM water, in PySCF, 2 runs (3 to 4 atoms): 5 to 14 s each on 4 vCPUs (AMD EPYC, Intel Xeon).", "def2-TZVPD single points in PySCF, in four functionals in SMD water, and in ωB97M-V also in C-PCM and a vacuum, 10 runs (3 to 20 atoms): 11 to 854 s each on 4 vCPUs (AMD EPYC, Intel Xeon).", "vibrations by B3LYP-D4 in C-PCM water, in PySCF, 2 runs (19 to 20 atoms): 204 to 643 s each on 16 vCPUs (AMD EPYC, Intel Xeon).", "a search of outer waters by a learned potential (OrbMol-v2, with a cheap continuum), 7 runs (40 to 56 atoms): 498 to 1,033 s each on 32 vCPUs (AMD EPYC, Intel Xeon).", "relaxation with outer waters by B3LYP-D4 in C-PCM water, in PySCF, 7 runs (40 to 56 atoms): 320 to 1,134 s each on 16 vCPUs (AMD EPYC, Intel Xeon).", "vibrations with outer waters by B3LYP-D4 in C-PCM water, in PySCF, 12 runs (40 to 56 atoms): 1,091 to 2,317 s each on 32 vCPUs (AMD EPYC, Intel Xeon).", "def2-TZVPD single points in PySCF, in three functionals in SMD water, 3 runs (55 atoms): 1,146 to 1,508 s each on 16 vCPUs (AMD EPYC).", "def2-TZVPD single points in PySCF, in three functionals in SMD water, 3 runs (40 atoms): 1,095 to 1,129 s each on 8 vCPUs (Intel Xeon).", "def2-TZVPD single points in PySCF, in three functionals in SMD water (56 atoms): 847 s on 32 vCPUs (Intel Xeon)."]}